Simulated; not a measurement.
{"subject": "A step of wet etching: the Si–N bond of Si(OH)₃–NH₂, attacked in water by water, with 4 further water molecules", "context": "The cluster is a free molecule that stands for one site of silicon nitride, with no lattice to hold it. The etchant is met in rinses and every aqueous bath. Clusters and etchants are crossed systematically, so this needn't be a workable etch, and one step's rate isn't a film's etch rate.", "cluster_smiles": "O[Si:1](O)(O)[NH2:2]", "etchant_smiles": "[OH2:3]", "numbered_atoms": "1 is the centre, 2 leaves it, and 3 or an atom like it attacks. Protons on N, O, S and halogens are free to move, so the names are of the starting forms.", "total_charge": 0, "method": {"search": "A learned potential (OrbMol-v2), with a correction for the solvent that we fitted to DFT, searched at random for the complexes, intermediates and saddles, with protons passing directly or by way of the other molecules. It kept only paths on which the named etchant breaks the named bond, though a water may bind the centre too, and which leave the cluster's other bonds whole. So an attack by another of the molecules, on another bond or on a capping group may be faster. Most of that search ran on a quicker network that we taught to copy the potential, which then refined the lowest. All structures are closed shells, so no path by way of radicals, or of the solid's own electrons and holes, was searched.", "structures_and_vibrations": "B3LYP-D4 in PySCF, in a C-PCM continuum of water with SMD's radii (but at least 2 Å for metals), then converged the lowest candidates, followed each saddle downhill to both its ends by relaxations in short steps, and gave the vibrations, by differences of its forces. Its basis is def2-SVP on H to F, and def2-TZVP on heavier atoms without the main groups' f functions, with diffuse functions on N, chalcogens and halogens. Every structure, vibration and energy here is from DFT or beyond. ", "energies": "Final energies are single points by PySCF, in the def2-TZVPD basis with density fitting, in SMD's continuum of water at 25 °C, with SMD18's radii for Br and I and at least 2 Å for each metal. Elements past Kr have def2's scalar-relativistic core potentials, and there is no other relativity, no spin–orbit coupling and no counterpoise correction. The second continuum is C-PCM, with 1.2 times the van der Waals radii (1.32 Å for H, and at least 2.4 Å for metals) and no surface tensions. The values in a vacuum are on the same structures. There most ions with two or more negative charges don't bind their last electrons, which only the basis holds in. CCSD(T) is a composite estimate of its basis limit in a vacuum, with ωB97M-V's solvation energy added: Hartree–Fock in quadruple zeta, MP2's correlation extrapolated from triple and quadruple zeta (both by PySCF), and Psi4's DLPNO-CCSD(T) less its local MP2 in triple zeta, with its normal cut-offs, but for a tight one on pairs and looser ones on triples. The bases are jun-cc-pV(n+d)Z for H, B to F and Al to Cl, cc-pwCVnZ for the d block, and aug-cc-pwCVnZ less its highest diffuse shell for the heavier p block, with core potentials from Cu on. The d block's outer cores and the heavier p block's d shells are correlated, and other cores are frozen. On 14 small reactions of ours, the local approximation was 0.014 eV (0.6% of their mean size) from canonical CCSD(T) on average, and at most 0.04 eV (3%), and bound every complex a little too weakly.", "charges_and_bond_orders": "Charges, Wiberg's bond orders (both in intrinsic atomic orbitals) and frontier levels are ωB97M-V's in SMD. Atoms are numbered by their lines in that point's own structure, and angles are in degrees.", "free_energies": "A free energy adds to each method's energy the zero-point and thermal terms of a rigid rotor and harmonic oscillator, with Grimme's free-rotor entropy for soft modes, at 1 mol/L. Each state is the lowest arrangement that was found for it, with no symmetry number or entropy of conformers, so values are for one bond. Changes of conformer and of hydrogen bonds, the moves of protons away from an intermediate's centre or within the reactants' and products' complexes, and a metal's uptake of water are all taken to be fast.", "barriers_and_rates": "The barrier is the largest rise in free energy along the path, from the separate reactants, their complex, or any intermediate that is reached before that rise's top. B3LYP-D4, with estimated thermal terms, judges which minima off the path are so reached. But where such a minimum seemed deep enough to raise the barrier, and its way in lay within about 30 kJ/mol of that top, ωB97M-V at 25 °C settles it for all methods. Every method's barrier is along the path that is lowest by ωB97M-V, which needn't be its own lowest. Rates are Eyring's, with no tunnelling or recrossing. The continuum is that of pure water at 25 °C at every temperature, which is a rough stand-in for a hot or concentrated bath, and its own entropy is counted in the energy. Bringing molecules together costs a gas's entropy here, so a barrier from the separate reactants probably grows too fast with temperature, by roughly 15 kJ/mol in 100 K, and these rates give no reliable activation energy."}, "known_errors": "These calculations missed their check against measurements, in every method. On 31 measured rates of molecules in water, ωB97M-V's barriers are 13 kJ/mol (17%) off on average, which is over a hundredfold in rate. It orders 49 of 53 clearly different pairs of molecules' rates rightly, but its differences are about as far off as the measured ones are large. Against 19 etch rates of Si, Ge and their compounds, each taken as one site's barrier, it's 27 kJ/mol (30%) off, and orders only 16 of 21 clear pairs rightly, so it doesn't predict selectivities. Its 22 activation energies are 30 kJ/mol (51%) too low on average. No molecule tested an oxidation, fluoride's attack on Si, or any bond of Si or Ge but Si–O, and nothing tested HfO₂, ZrO₂, a low-k film or any III–V compound but AlN. For Si–N bonds, ωB97M-V's barriers are 38 kJ/mol (40%) too low on average against six etch rates of silicon nitride, and they wrongly make it faster than silica in dilute HF. In our own tests, three new searches in place of the one, with an earlier and less thorough way of following them up, moved 102 barriers by 4 kJ/mol (6%) on average, 13 of them by over 10, and by at most 26. Converging and vibrating the structures again in a triple-zeta basis on every atom moved 21 smaller cases' barriers by 1.2 kJ/mol (1.4%) on average, and by at most 4. The forces leave out the grid's response. Adding it, on a finer grid, moved 34 structures' free energies by 0.3 kJ/mol on average (0.4% of a typical barrier), and by at most 3.", "separate_reactants": {"about": "The zero of every level is the cluster alone at 1 mol/L, and the etchant together with its waters at 11.1 mol/L, which is pure water's 55.3 shared among such clusters, each in the continuum.", "cluster": {"centre": "Si2", "centre's_charge": 1.91, "centre's_neighbours": [{"atoms": "Si2–N1", "group": "NH₂, which leaves", "length_ang": 1.694, "bond_order": 0.83, "charge": -1.07, "hydrogen_bonds_accepted": 0}, {"atoms": "Si2–O3", "group": "OH", "length_ang": 1.649, "bond_order": 0.73, "charge": -0.92, "hydrogen_bonds_accepted": 0, "angle_from_the_leaving_atom": 118}, {"atoms": "Si2–O4", "group": "OH", "length_ang": 1.646, "bond_order": 0.74, "charge": -0.92, "hydrogen_bonds_accepted": 0, "angle_from_the_leaving_atom": 104}, {"atoms": "Si2–O5", "group": "OH", "length_ang": 1.644, "bond_order": 0.73, "charge": -0.92, "hydrogen_bonds_accepted": 0, "angle_from_the_leaving_atom": 111}], "highest_filled_eV": -10.012, "lowest_empty_eV": 0.642}, "etchant_with_its_waters": {"molecules": "5 H₂O", "highest_filled_eV": -11.423, "imaginary_modes_counted_as_real_per_cm": ["6i"]}}, "mechanism": "associative: the centre takes a new group, and the bond breaks afterwards", "lowest_path_found": [{"point": "the reactants' complex", "molecules": "SiH₅NO₃ + 5 H₂O", "free_energy_at_25_C_kJ_per_mol": {"ωB97M-V": 10.7, "PBE0-D3(BJ)": 4.5, "r²SCAN-D4": 0.6, "LC-ωPBE-D3(BJ)": 14.3, "CCSD(T)": 13.9, "ωB97M-V in C-PCM": 11.9}, "energy_without_thermal_terms_by_ωB97M-V_kJ_per_mol": -56.4, "centre": "Si2", "centre's_charge": 1.9, "centre's_neighbours": [{"atoms": "Si2–N5", "group": "NH₂, which leaves", "length_ang": 1.727, "bond_order": 0.76, "charge": -1.03, "hydrogen_bonds_accepted": 1}, {"atoms": "Si2–O1", "group": "OH", "length_ang": 1.638, "bond_order": 0.74, "charge": -0.92, "hydrogen_bonds_accepted": 1, "angle_from_the_leaving_atom": 109}, {"atoms": "Si2–O3", "group": "OH", "length_ang": 1.644, "bond_order": 0.74, "charge": -0.91, "hydrogen_bonds_accepted": 0, "angle_from_the_leaving_atom": 116}, {"atoms": "Si2–O4", "group": "OH", "length_ang": 1.632, "bond_order": 0.77, "charge": -0.95, "hydrogen_bonds_accepted": 0, "angle_from_the_leaving_atom": 108}]}, {"point": "saddle 1", "what": "Between the two ends of its descents, Si2–O8 forms and H13 moves from O9 to O4.", "unstable_mode_per_cm": "779i", "that_mode_mostly_changes": ["O9–H13", "O4–H13"], "free_energy_at_25_C_kJ_per_mol": {"ωB97M-V": 55.7, "PBE0-D3(BJ)": 47.7, "r²SCAN-D4": 34.7, "LC-ωPBE-D3(BJ)": 54.1, "CCSD(T)": 64.7, "ωB97M-V in C-PCM": 57.6}, "energy_without_thermal_terms_by_ωB97M-V_kJ_per_mol": -10.0, "centre": "Si2", "centre's_charge": 1.84, "centre's_neighbours": [{"atoms": "Si2–N5", "group": "NH₃, which leaves", "length_ang": 1.941, "bond_order": 0.43, "charge": -0.77, "hydrogen_bonds_accepted": 0}, {"atoms": "Si2–O1", "group": "OH", "length_ang": 1.669, "bond_order": 0.7, "charge": -0.93, "hydrogen_bonds_accepted": 0, "angle_from_the_leaving_atom": 87}, {"atoms": "Si2–O3", "group": "OH", "length_ang": 1.662, "bond_order": 0.71, "charge": -0.94, "hydrogen_bonds_accepted": 0, "angle_from_the_leaving_atom": 89}, {"atoms": "Si2–O4", "group": "OH", "length_ang": 1.603, "bond_order": 0.89, "charge": -1.05, "hydrogen_bonds_accepted": 0, "angle_from_the_leaving_atom": 94}, {"atoms": "Si2–O8", "group": "OH₂", "length_ang": 1.999, "bond_order": 0.36, "charge": -0.72, "hydrogen_bonds_accepted": 0, "angle_from_the_leaving_atom": 172}], "other_changing_bonds": [{"atoms": "O4–H13", "length_ang": 1.197, "bond_order": 0.43}, {"atoms": "O9–H13", "length_ang": 1.222, "bond_order": 0.42}]}, {"point": "intermediate 1", "what": "an adduct", "molecules": "SiH₈NO₄⁺ + OH⁻ + 3 H₂O", "free_energy_at_25_C_kJ_per_mol": {"ωB97M-V": 54.8, "PBE0-D3(BJ)": 45.3, "r²SCAN-D4": 32.4, "LC-ωPBE-D3(BJ)": 50.8, "CCSD(T)": 63.0, "ωB97M-V in C-PCM": 57.6}, "energy_without_thermal_terms_by_ωB97M-V_kJ_per_mol": -15.9, "centre": "Si2", "centre's_charge": 1.86, "centre's_neighbours": [{"atoms": "Si2–N5", "group": "NH₃, which leaves", "length_ang": 1.94, "bond_order": 0.44, "charge": -0.77, "hydrogen_bonds_accepted": 0}, {"atoms": "Si2–O1", "group": "OH", "length_ang": 1.665, "bond_order": 0.71, "charge": -0.92, "hydrogen_bonds_accepted": 0, "angle_from_the_leaving_atom": 87}, {"atoms": "Si2–O3", "group": "OH", "length_ang": 1.666, "bond_order": 0.71, "charge": -0.93, "hydrogen_bonds_accepted": 0, "angle_from_the_leaving_atom": 88}, {"atoms": "Si2–O4", "group": "OH", "length_ang": 1.634, "bond_order": 0.79, "charge": -0.97, "hydrogen_bonds_accepted": 0, "angle_from_the_leaving_atom": 89}, {"atoms": "Si2–O8", "group": "OH₂", "length_ang": 1.883, "bond_order": 0.43, "charge": -0.73, "hydrogen_bonds_accepted": 0, "angle_from_the_leaving_atom": 175}]}, {"point": "saddle 2", "what": "Between the two ends of its descents, H16 moves from O10 to O6 and H20 moves from O8 to O10.", "unstable_mode_per_cm": "792i", "that_mode_mostly_changes": ["O6–H16", "O10–H16"], "free_energy_at_25_C_kJ_per_mol": {"ωB97M-V": 47.0, "PBE0-D3(BJ)": 35.2, "r²SCAN-D4": 20.4, "LC-ωPBE-D3(BJ)": 41.0, "CCSD(T)": 56.2, "ωB97M-V in C-PCM": 48.7}, "energy_without_thermal_terms_by_ωB97M-V_kJ_per_mol": -13.0, "note": "By ωB97M-V, with the thermal terms, it lies under a neighbouring minimum, and so is no barrier from that side.", "centre": "Si2", "centre's_charge": 1.86, "centre's_neighbours": [{"atoms": "Si2–N5", "group": "NH₃, which leaves", "length_ang": 1.949, "bond_order": 0.43, "charge": -0.76, "hydrogen_bonds_accepted": 0}, {"atoms": "Si2–O1", "group": "OH", "length_ang": 1.668, "bond_order": 0.71, "charge": -0.92, "hydrogen_bonds_accepted": 0, "angle_from_the_leaving_atom": 87}, {"atoms": "Si2–O3", "group": "OH", "length_ang": 1.668, "bond_order": 0.7, "charge": -0.93, "hydrogen_bonds_accepted": 0, "angle_from_the_leaving_atom": 87}, {"atoms": "Si2–O4", "group": "OH", "length_ang": 1.645, "bond_order": 0.76, "charge": -0.96, "hydrogen_bonds_accepted": 0, "angle_from_the_leaving_atom": 88}, {"atoms": "Si2–O8", "group": "OH₂", "length_ang": 1.844, "bond_order": 0.47, "charge": -0.76, "hydrogen_bonds_accepted": 0, "angle_from_the_leaving_atom": 176}], "other_changing_bonds": [{"atoms": "O6–H16", "length_ang": 1.27, "bond_order": 0.38}, {"atoms": "O8–H20", "length_ang": 1.089, "bond_order": 0.55}, {"atoms": "O10–H16", "length_ang": 1.159, "bond_order": 0.48}, {"atoms": "O10–H20", "length_ang": 1.38, "bond_order": 0.29}]}, {"point": "intermediate 2", "what": "an adduct", "molecules": "SiH₇NO₄ + 4 H₂O", "free_energy_at_25_C_kJ_per_mol": {"ωB97M-V": -5.9, "PBE0-D3(BJ)": -4.8, "r²SCAN-D4": -12.9, "LC-ωPBE-D3(BJ)": -4.4, "CCSD(T)": -4.2, "ωB97M-V in C-PCM": -2.2}, "energy_without_thermal_terms_by_ωB97M-V_kJ_per_mol": -79.1, "centre": "Si2", "centre's_charge": 1.86, "centre's_neighbours": [{"atoms": "Si2–N5", "group": "NH₃, which leaves", "length_ang": 1.997, "bond_order": 0.4, "charge": -0.76, "hydrogen_bonds_accepted": 0}, {"atoms": "Si2–O1", "group": "OH", "length_ang": 1.685, "bond_order": 0.68, "charge": -0.93, "hydrogen_bonds_accepted": 0, "angle_from_the_leaving_atom": 84}, {"atoms": "Si2–O3", "group": "OH", "length_ang": 1.681, "bond_order": 0.69, "charge": -0.93, "hydrogen_bonds_accepted": 0, "angle_from_the_leaving_atom": 84}, {"atoms": "Si2–O4", "group": "OH", "length_ang": 1.669, "bond_order": 0.71, "charge": -0.95, "hydrogen_bonds_accepted": 0, "angle_from_the_leaving_atom": 85}, {"atoms": "Si2–O8", "group": "OH", "length_ang": 1.738, "bond_order": 0.61, "charge": -0.91, "hydrogen_bonds_accepted": 1, "angle_from_the_leaving_atom": 176}]}, {"point": "saddle 3", "what": "Between the two ends of its descents, Si2–N5 breaks.", "unstable_mode_per_cm": "47i", "that_mode_mostly_changes": ["Si2–N5"], "free_energy_at_25_C_kJ_per_mol": {"ωB97M-V": 4.7, "PBE0-D3(BJ)": 10.7, "r²SCAN-D4": -0.2, "LC-ωPBE-D3(BJ)": 13.5, "CCSD(T)": 8.5, "ωB97M-V in C-PCM": 6.4}, "energy_without_thermal_terms_by_ωB97M-V_kJ_per_mol": -57.2, "centre": "Si2", "centre's_charge": 1.91, "centre's_neighbours": [{"atoms": "Si2–N5", "group": "NH₃, which leaves", "length_ang": 2.693, "bond_order": 0.13, "charge": -0.83, "hydrogen_bonds_accepted": 0}, {"atoms": "Si2–O1", "group": "OH", "length_ang": 1.645, "bond_order": 0.73, "charge": -0.91, "hydrogen_bonds_accepted": 1, "angle_from_the_leaving_atom": 81}, {"atoms": "Si2–O3", "group": "OH", "length_ang": 1.652, "bond_order": 0.72, "charge": -0.92, "hydrogen_bonds_accepted": 0, "angle_from_the_leaving_atom": 74}, {"atoms": "Si2–O4", "group": "OH", "length_ang": 1.634, "bond_order": 0.76, "charge": -0.94, "hydrogen_bonds_accepted": 0, "angle_from_the_leaving_atom": 80}, {"atoms": "Si2–O7", "group": "OH", "length_ang": 1.669, "bond_order": 0.69, "charge": -0.94, "hydrogen_bonds_accepted": 0, "angle_from_the_leaving_atom": 174}]}, {"point": "the products' complex", "molecules": "SiH₃O₄⁻ + NH₄⁺ + 4 H₂O", "free_energy_at_25_C_kJ_per_mol": {"ωB97M-V": -23.0, "PBE0-D3(BJ)": -29.7, "r²SCAN-D4": -39.8, "LC-ωPBE-D3(BJ)": -20.8, "CCSD(T)": -19.1, "ωB97M-V in C-PCM": -19.2}, "energy_without_thermal_terms_by_ωB97M-V_kJ_per_mol": -94.6, "centre": "Si2", "centre's_charge": 1.89, "centre's_neighbours": [{"atoms": "Si2–N5", "group": "NH₄, which leaves", "length_ang": 3.665, "bond_order": 0, "charge": -0.63, "hydrogen_bonds_accepted": 0}, {"atoms": "Si2–O1", "group": "OH", "length_ang": 1.656, "bond_order": 0.71, "charge": -0.93, "hydrogen_bonds_accepted": 0}, {"atoms": "Si2–O3", "group": "O", "length_ang": 1.585, "bond_order": 0.95, "charge": -1.09, "hydrogen_bonds_accepted": 2}, {"atoms": "Si2–O4", "group": "OH", "length_ang": 1.674, "bond_order": 0.66, "charge": -0.91, "hydrogen_bonds_accepted": 1}, {"atoms": "Si2–O8", "group": "OH", "length_ang": 1.652, "bond_order": 0.73, "charge": -0.95, "hydrogen_bonds_accepted": 0}]}], "barrier": {"at_25_C_kJ_per_mol": {"ωB97M-V": 55.7, "PBE0-D3(BJ)": 47.7, "r²SCAN-D4": 34.7, "LC-ωPBE-D3(BJ)": 54.1, "CCSD(T)": 64.7, "ωB97M-V in C-PCM": 57.6}, "range_over_the_methods_kJ_per_mol": 30.0, "that_range_as_percent_of_ωB97M-V's_barrier": 54, "by_ωB97M-V_it_runs": "from the separate reactants to saddle 1", "its_parts_by_ωB97M-V_kJ_per_mol": {"energy_in_a_vacuum": -18.6, "the_continuum": 8.6, "zero_point_energy": 10.5, "thermal_enthalpy": -7.3, "minus_T_times_entropy": 62.4}, "the_same_rise_by_the_structures'_B3LYP-D4_kJ_per_mol": 53.7}, "rates": [{"celsius": 25, "barrier_by_ωB97M-V_kJ_per_mol": 55.7, "log10_of_the_rate_per_second_in_pure_water": {"ωB97M-V": 3.0, "PBE0-D3(BJ)": 4.4, "r²SCAN-D4": 6.7, "LC-ωPBE-D3(BJ)": 3.3, "CCSD(T)": 1.5, "ωB97M-V in C-PCM": 2.7}}, {"celsius": 80, "barrier_by_ωB97M-V_kJ_per_mol": 67.4, "log10_of_the_rate_per_second_in_pure_water": {"ωB97M-V": 2.9, "PBE0-D3(BJ)": 4.1, "r²SCAN-D4": 6.0, "LC-ωPBE-D3(BJ)": 3.1, "CCSD(T)": 1.6, "ωB97M-V in C-PCM": 2.6}}, {"celsius": 160, "barrier_by_ωB97M-V_kJ_per_mol": 84.7, "log10_of_the_rate_per_second_in_pure_water": {"ωB97M-V": 2.7, "PBE0-D3(BJ)": 3.7, "r²SCAN-D4": 5.3, "LC-ωPBE-D3(BJ)": 2.9, "CCSD(T)": 1.7, "ωB97M-V in C-PCM": 2.5}}], "another_path": {"mechanism": "associative: the centre takes a new group, and the bond breaks afterwards", "points": ["the reactants' complex", {"point": "saddle 4", "what": "Between the two ends of its descents, Si2–O8 forms, H12 moves from O10 to O3, H16 moves from O6 to O10 and H20 moves from O8 to O6.", "unstable_mode_per_cm": "665i", "that_mode_mostly_changes": ["O10–H16", "O3–H12", "O6–H16", "O10–H12"], "free_energy_at_25_C_kJ_per_mol": {"ωB97M-V": 63.2, "PBE0-D3(BJ)": 49.9, "r²SCAN-D4": 35.0, "LC-ωPBE-D3(BJ)": 57.6, "CCSD(T)": 73.1, "ωB97M-V in C-PCM": 68.2}, "energy_without_thermal_terms_by_ωB97M-V_kJ_per_mol": 0.6, "centre": "Si2", "centre's_charge": 1.84, "centre's_neighbours": [{"atoms": "Si2–N5", "group": "NH₃, which leaves", "length_ang": 2.022, "bond_order": 0.37, "charge": -0.76, "hydrogen_bonds_accepted": 0}, {"atoms": "Si2–O1", "group": "OH", "length_ang": 1.689, "bond_order": 0.68, "charge": -0.93, "hydrogen_bonds_accepted": 0, "angle_from_the_leaving_atom": 84}, {"atoms": "Si2–O3", "group": "O", "length_ang": 1.621, "bond_order": 0.82, "charge": -1.05, "hydrogen_bonds_accepted": 2, "angle_from_the_leaving_atom": 90}, {"atoms": "Si2–O4", "group": "OH", "length_ang": 1.689, "bond_order": 0.68, "charge": -0.93, "hydrogen_bonds_accepted": 0, "angle_from_the_leaving_atom": 84}, {"atoms": "Si2–O8", "group": "OH", "length_ang": 1.793, "bond_order": 0.54, "charge": -0.87, "hydrogen_bonds_accepted": 1, "angle_from_the_leaving_atom": 174}], "other_changing_bonds": [{"atoms": "O3–H12", "length_ang": 1.321, "bond_order": 0.33}, {"atoms": "O6–H16", "length_ang": 1.123, "bond_order": 0.51}, {"atoms": "O6–H20", "length_ang": 1.035, "bond_order": 0.64}, {"atoms": "O8–H20", "length_ang": 1.506, "bond_order": 0.2}, {"atoms": "O10–H12", "length_ang": 1.121, "bond_order": 0.52}, {"atoms": "O10–H16", "length_ang": 1.321, "bond_order": 0.33}]}, "intermediate 2", "saddle 3", "the products' complex"], "barrier_at_25_C_kJ_per_mol": {"ωB97M-V": 63.2, "PBE0-D3(BJ)": 49.9, "r²SCAN-D4": 35.0, "LC-ωPBE-D3(BJ)": 57.6, "CCSD(T)": 73.1, "ωB97M-V in C-PCM": 68.2}}, "net_reaction": {"about": "That bond's reaction with the neutral reagent, between separate molecules in the continuum with no explicit water, each at 1 mol/L but for water, which is pure. Against eight measured equilibria, ωB97M-V's net reactions are 28 kJ/mol (109%) too favourable for the four in which HF replaces a borate's OH, and 6 (47%) off on average for the rest.", "smiles": "N[Si](O)(O)O + O >> N + O[Si](O)(O)O", "free_energy_at_25_C_kJ_per_mol": {"ωB97M-V": -44.4, "PBE0-D3(BJ)": -42.2, "r²SCAN-D4": -47.3, "LC-ωPBE-D3(BJ)": -41.1, "CCSD(T)": -44.9, "ωB97M-V in C-PCM": -50.0}, "energy_without_thermal_terms_by_ωB97M-V_kJ_per_mol": -36.4}, "other_saddles_or_held_points": {"about": "These are the structures' own B3LYP-D4 energies, with no thermal terms, above the reactants' complex. None is on the paths above.", "list": [{"between": ["intermediate 2", "an adduct"], "is_a_saddle": true, "energy_kJ_per_mol": 64.5, "changing_bonds_ang": ["O–H 1.32", "O–H 1.12", "O–H 1.04", "O–H 1.51", "O–H 1.33", "O–H 1.12"]}, {"between": ["intermediate 2", "an adduct"], "is_a_saddle": true, "energy_kJ_per_mol": 65.4, "changing_bonds_ang": ["O–H 1.39", "O–H 1.11", "O–H 1.08", "O–H 1.34"]}]}, "starts_in_the_search": 9916, "series": ["Si–NH₂, with NH₂ or OH on the centre, in which what changes is the number of OH groups on the centre", "Si(OH)₃ bound to N, in which what changes is the group that leaves", "M(OH)₃–NH₂, in which what changes is the element M", "Si(OH)₃–NH₂ with each etchant"], "structures_ang": {"the separate cluster": ["N -0.417 1.092 0.897", "Si 0.075 -0.104 -0.197", "O 1.586 -0.743 -0.027", "O -1.065 -1.280 -0.042", "O 0.206 0.508 -1.717", "H -0.840 0.843 1.788", "H 0.068 1.985 0.951", "H 1.810 -1.150 0.822", "H -0.874 -2.156 -0.409", "H -0.549 1.004 -2.066"], "the reactants' complex": ["O 0.175 1.080 1.303", "Si -1.252 1.248 0.516", "O -2.187 2.012 1.631", "O -1.982 -0.165 0.146", "N -0.970 2.104 -0.957", "O -0.486 -1.765 -1.417", "O 0.353 -1.265 2.850", "O 0.794 0.503 -2.457", "O 1.363 -2.385 0.569", "O 2.249 0.170 -0.118", "H 0.976 0.799 0.770", "H -3.120 2.168 1.420", "H -1.487 -0.789 -0.455", "H -0.518 3.017 -0.874", "H -1.774 2.199 -1.580", "H -0.008 -1.081 -1.935", "H 0.175 -2.084 -0.761", "H -0.540 -1.558 3.090", "H 0.225 -0.388 2.422", "H 0.168 1.147 -2.024", "H 0.990 0.855 -3.339", "H 1.848 -3.211 0.715", "H 0.993 -2.118 1.448", "H 2.102 -0.784 0.072", "H 1.912 0.290 -1.034"], "saddle 1": ["O 0.330 -2.262 -1.788", "Si -0.552 -1.073 -1.016", "O -1.588 -1.528 0.201", "O -0.395 0.466 -1.437", "N -1.971 -1.415 -2.296", "O -0.466 2.187 2.268", "O 2.798 0.828 -0.010", "O 0.920 -1.010 0.334", "O 0.608 2.245 -0.140", "O -0.426 -0.475 2.553", "H 1.167 -2.492 -1.360", "H -0.161 -0.764 3.439", "H 0.095 1.349 -0.794", "H -1.660 -1.247 -3.258", "H -2.773 -0.798 -2.134", "H -0.446 0.523 2.563", "H 0.124 2.668 2.867", "H 2.064 1.513 -0.104", "H 3.243 0.802 -0.870", "H 0.594 -0.809 1.254", "H 1.679 -0.376 0.154", "H 0.527 3.071 -0.637", "H -0.047 2.272 1.354", "H -1.339 -1.298 1.117", "H -2.322 -2.377 -2.261"], "intermediate 1": ["O 0.222 -1.279 -2.193", "Si -0.922 -0.720 -1.120", "O -2.130 -1.736 -0.588", "O -0.954 0.862 -0.711", "N -2.041 -0.327 -2.656", "O -0.105 1.826 1.517", "O 2.630 -0.466 0.183", "O 0.161 -1.250 0.326", "O 2.418 2.042 1.082", "O -0.659 -0.392 2.610", "H 1.021 -1.686 -1.830", "H -0.034 -0.580 3.327", "H -0.602 1.228 0.182", "H -1.596 0.347 -3.287", "H -2.936 0.083 -2.373", "H -0.453 0.572 2.291", "H -0.598 2.618 1.773", "H 2.625 0.478 0.516", "H 3.217 -0.952 0.782", "H -0.171 -1.001 1.261", "H 1.136 -0.961 0.290", "H 2.553 2.689 0.374", "H 1.408 2.036 1.263", "H -1.933 -2.270 0.194", "H -2.256 -1.159 -3.214"], "saddle 2": ["O 0.216 -1.324 -2.185", "Si -0.915 -0.734 -1.110", "O -2.157 -1.708 -0.570", "O -0.938 0.873 -0.758", "N -2.027 -0.351 -2.664", "O -0.133 1.799 1.590", "O 2.637 -0.462 0.153", "O 0.127 -1.224 0.331", "O 2.426 2.045 1.120", "O -0.619 -0.379 2.523", "H 1.014 -1.722 -1.812", "H 0.019 -0.606 3.215", "H -0.610 1.220 0.127", "H -1.571 0.305 -3.305", "H -2.919 0.073 -2.393", "H -0.399 0.707 2.183", "H -0.670 2.522 1.944", "H 2.636 0.470 0.507", "H 3.235 -0.959 0.732", "H -0.207 -0.924 1.323", "H 1.098 -0.959 0.280", "H 2.545 2.711 0.427", "H 1.435 2.036 1.318", "H -1.977 -2.217 0.233", "H -2.249 -1.191 -3.207"], "intermediate 2": ["O 0.547 -2.085 -1.957", "Si -0.510 -1.186 -1.000", "O -1.666 -1.974 -0.069", "O -0.691 0.433 -1.360", "N -1.801 -1.484 -2.495", "O -0.079 2.363 2.683", "O 2.776 0.677 -0.054", "O 0.572 -1.014 0.348", "O 0.659 2.409 0.079", "O -0.287 -0.339 2.784", "H 1.391 -2.269 -1.520", "H 0.303 -0.768 3.422", "H -0.210 1.080 -0.799", "H -1.448 -1.111 -3.381", "H -2.699 -1.026 -2.317", "H -0.178 1.380 2.788", "H -0.963 2.727 2.843", "H 2.126 1.420 -0.062", "H 3.131 0.642 -0.955", "H 0.056 -0.610 1.885", "H 1.392 -0.502 0.177", "H 0.621 3.308 -0.280", "H 0.368 2.476 1.027", "H -1.416 -2.072 0.861", "H -1.996 -2.477 -2.646"], "saddle 3": ["O 0.462 -1.088 -0.993", "Si -1.001 -0.596 -1.563", "O -2.179 -1.752 -1.628", "O -1.456 0.902 -1.095", "N -1.685 -1.093 0.995", "O 2.418 0.899 -1.009", "O -0.710 -0.410 -3.196", "O 1.295 -1.527 1.581", "O 1.678 1.208 1.593", "O -0.957 1.952 1.372", "H 2.156 -1.966 1.512", "H -1.604 -2.088 1.209", "H -1.318 1.202 -0.162", "H -2.678 -0.860 1.052", "H -1.218 -0.588 1.749", "H 2.133 1.608 -1.606", "H 0.602 -1.298 -0.037", "H -0.124 0.315 -3.453", "H -2.414 -2.024 -2.528", "H 2.033 1.227 0.666", "H 1.507 -0.577 1.733", "H 2.315 1.695 2.138", "H -1.010 2.917 1.295", "H 0.003 1.759 1.507", "H 1.754 0.181 -1.132"], "the products' complex": ["O -2.109 2.151 -1.971", "Si -1.401 1.036 -0.972", "O -0.271 0.134 -1.623", "O -0.690 1.971 0.221", "N 2.247 0.686 -1.027", "O 0.180 0.343 2.313", "O 2.146 -1.244 1.110", "O -2.656 0.186 -0.316", "O 0.180 -2.242 -0.606", "O -1.601 -1.671 1.439", "H -2.628 1.818 -2.717", "H -0.019 -1.367 -1.072", "H -1.239 2.664 0.618", "H 2.380 1.657 -0.730", "H 2.899 0.480 -1.790", "H 0.216 0.812 3.159", "H -0.082 1.014 1.640", "H 1.532 -0.693 1.643", "H 1.224 0.522 -1.337", "H 1.542 -1.757 0.528", "H -2.386 -0.521 0.322", "H 0.138 -2.935 -1.280", "H 2.429 0.046 -0.225", "H -1.003 -2.058 0.760", "H -1.026 -1.033 1.914"], "saddle 4": ["O 1.000 -1.162 -2.143", "Si -0.104 -0.042 -1.525", "O -0.931 -0.382 -0.173", "O -0.576 1.234 -2.527", "N -1.440 -1.099 -2.613", "O 0.905 1.759 1.667", "O 0.284 -2.009 1.498", "O 1.171 0.918 -0.708", "O 1.749 -0.337 3.023", "O -1.473 1.271 1.535", "H 1.896 -1.033 -1.802", "H -1.276 0.531 0.716", "H -0.145 2.072 -2.313", "H -1.227 -1.125 -3.614", "H -2.381 -0.709 -2.515", "H -0.210 1.625 1.691", "H 1.272 1.021 2.248", "H -0.202 -1.405 0.849", "H -0.410 -2.501 1.961", "H 1.103 1.461 0.695", "H 1.827 1.343 -1.278", "H 1.199 -1.009 2.534", "H 1.429 -0.357 3.938", "H -1.973 2.005 1.148", "H -1.487 -2.069 -2.291"]}, "run_times": ["search by a learned potential (OrbMol-v2) plus a model of solvation (25 atoms): 812 s on 32 vCPUs (AMD EPYC).", "convergence of saddles, with the descents to their ends, by B3LYP-D4 in C-PCM water, in PySCF, 6 runs (25 atoms): 307 to 559 s each on 8 vCPUs (AMD EPYC).", "relaxation of the lowest candidates by B3LYP-D4 in C-PCM water, in PySCF, 4 runs (25 atoms): 262 to 329 s each on 8 vCPUs (AMD EPYC, Intel Xeon).", "vibrations by B3LYP-D4 in C-PCM water, in PySCF, 8 runs (25 atoms): 454 to 719 s each on 16 vCPUs (AMD EPYC, Intel Xeon).", "search by a learned potential (OrbMol-v2) plus a model of solvation, 4 runs (3 to 10 atoms): 10 to 237 s each on 4 vCPUs (AMD EPYC).", "relaxation of the lowest candidates by B3LYP-D4 in C-PCM water, in PySCF, 5 runs (3 to 15 atoms): 17 to 165 s each on 4 vCPUs (AMD EPYC, Intel Xeon).", "vibrations by B3LYP-D4 in C-PCM water, in PySCF, 5 runs (3 to 15 atoms): 7 to 242 s each on 4 vCPUs (AMD EPYC).", "search by a learned potential (OrbMol-v2) plus a model of solvation (15 atoms): 538 s on 16 vCPUs (AMD EPYC).", "def2-TZVPD single points in PySCF, in four functionals in SMD water, and in ωB97M-V also in C-PCM and a vacuum, 13 runs (3 to 25 atoms): 14 to 906 s each on 4 vCPUs (AMD EPYC, Intel Xeon)."]}